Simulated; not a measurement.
{"formula": "Ac2Sc2Ge2C", "space_group": "I4/mmm", "property": "Bader charges", "method": {"name": "r²SCAN, with Bader's analysis of the density", "program": "our DFT code", "known_error": "In our tests on over 100 crystals, our DFT code's and VASP's mean charges of an element differed by 0.01 e in the median, and by about 0.3 e at most, in perchlorates, where our DFT code's match a calculation with all the electrons."}, "notes": ["A Bader charge is not an oxidation state: in a salt it's usually smaller, and in an alloy it also counts how the atoms share the space.", "Our own script averages the atoms' charges, and gives any maximum of the density on a bond between two like atoms of a non-metal or metalloid to those atoms.", "Electrons between the atoms, as in an electride, count as an atom's unless the density has a maximum there.", "The values leave out spin–orbit coupling."], "structure": {"cell": {"a": 4.55, "c": 16.662}, "sites": [["Ac", "4e", 0, 0, 0.1634], ["Sc", "4c", 0, 0.5, 0], ["Ge", "4e", 0, 0, 0.3805], ["C", "2a", 0, 0, 0]], "relaxed_in": "r²SCAN", "starting_structure": "a calculated one from the Alexandria database"}, "values": {"mean_charges_e": {"Ac": 1.58, "Sc": 1.62, "Ge": -2.1, "C": -2.19}, "mean_basin_volumes_Å3": {"Ac": 29.1, "Sc": 11.2, "Ge": 37.2, "C": 17.5}}, "ground_state": {"method": "r²SCAN", "program": "our DFT code", "energy_above_hull_meV_per_atom": 0, "magnetic_order": "none"}, "run_times": {"this_property": ["Our DFT code, r²SCAN single point with Bader charges (7 atoms, 512 k-points): 11 s on 4 vCPUs (AMD EPYC)."]}}